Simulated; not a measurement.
{"formula": "YHCl2", "space_group": "P6_3/mmc", "property": "relaxed structure and formation energy", "method": {"name": "r²SCAN+rVV10", "program": "dft", "known_error": "On layered crystals in our tests, it missed measured formation enthalpies by 0.08 eV per atom and volumes by 1.9% on average. Its competing phases and elements may have used any of our builds. Put on one zero, their energies agreed within 0.13 meV per atom in nine of ten, but about one magnetic run in fifty ended in another state."}, "notes": ["A learned potential took the relaxation's first steps, and DFT finished it. No distortion of lower symmetry was looked for, except any that an order of spins or orbitals brings, so the crystal may be unstable against one.", "The hull is built from a list of measured and predicted phases of these elements, in the same method. Most of those were relaxed by a learned potential and then loosely by DFT, which in a few left the potential's cell as it was.", "In our tests the cohesive energies of 22 transition metals missed by 0.4 eV per atom on average, and a compound carries its elements' errors in proportion.", "The formation energy leaves out zero-point energy, which matters with so much hydrogen.", "The formation energy is relative to hcp Y (ferromagnetic in r²SCAN+rVV10, unlike the real metal; the moments lower that metal by about 40 meV per Y atom), H₂ molecules and Cl₂ molecules.", "Our list of phases has no other structure of this formula, so none was compared.", "The gap of a halide in r²SCAN+rVV10 is typically 25 to 35% too narrow, by our tests."], "values": {"formation_energy_eV_per_atom": -2.114, "energy_above_hull_meV_per_atom": 0, "cohesive_energy_eV_per_atom": 4.44, "band_gap_eV": 4.67, "gap_is_direct": true, "least_direct_gap_eV": 4.67, "density_g_per_cm3": 3.43, "volume_Å3_per_atom": 19.49, "magnetic_order": "none", "dimensions_of_bonding": 2, "is_polar": false, "nearest_neighbours_Å": {"Y–H": 2.15, "Y–Cl": 2.78}, "neighbours": {"Y": "3 H at 2.15 Å and 6 Cl at 2.78 Å", "H": "3 Y at 2.15 Å", "Cl": "3 Y at 2.78 Å"}, "shortest_distances_of_other_pairs_Å": {"Y–Y": 3.73}, "lowest_mixture_of_other_formulas": [{"formula": "YCl3", "space_group": "Cmcm", "share_of_atoms": 0.5, "formation_energy_eV_per_atom": -2.705, "structure_is_from": "our own calculations"}, {"formula": "YH2Cl", "space_group": "R-3m", "share_of_atoms": 0.5, "formation_energy_eV_per_atom": -1.445, "structure_is_from": "OQMD"}], "energy_above_that_mixture_meV_per_atom": -38}, "structure": {"cell": {"a": 3.728, "c": 12.954}, "sites": [["Y", "2b", 0, 0, 0.25], ["H", "2c", "1/3", "2/3", 0.25], ["Cl", "4f", "1/3", "2/3", 0.6148]], "relaxed_in": "r²SCAN+rVV10", "before_relaxation": {"source": "a calculated one from the Open Quantum Materials Database", "space_group": "P6_3/mmc", "cell": {"a": 3.748, "c": 13.744}, "sites": [["Y", "2b", 0, 0, 0.25], ["H", "2c", "1/3", "2/3", 0.25], ["Cl", "4f", "1/3", "2/3", 0.622]]}}, "notes_on_the_results": {"notes": ["Through its 3 H and 6 Cl, Y shares faces with 6 Y.", "The strongest bonds, judged by their lengths, form layers, and the shortest contact between those is Cl–Cl at 3.67 Å.", "The YCl₃ in the mixture lies 29 meV per atom below a measured form, which is in space group C2/m (COD 1528118).", "No moments survive from a start with parallel spins.", "The band gap is direct, at Γ. The conduction bands are as low at a point near k = (0.1, 0, 0), to within 0.01 eV. Here k is in the reciprocal axes of the conventional cell."]}, "run_times": {"relaxation_and_ground_state": ["The learned potential PET-MAD, first guess at the structure, which DFT may not use (8 atoms): 13 s on 4 vCPUs (AMD EPYC).", "r²SCAN+rVV10 single point (8 atoms, 72 k-points, spin-polarised): 7 s on 4 vCPUs (AMD EPYC).", "r²SCAN+rVV10 relaxation (8 atoms, 72 k-points, 7 steps): 10 s on 4 vCPUs (AMD EPYC).", "r²SCAN+rVV10 relaxation (8 atoms, 300 k-points, 2 steps): 6 s on 16 vCPUs (AMD EPYC).", "r²SCAN+rVV10 single point with band energies, 2 runs (8 atoms, 72 k-points): 4 s (bands at 13 k-points) and 7 s (bands at 64 k-points) on 4 vCPUs (AMD EPYC).", "Together these used 4.3 vCPU-minutes."]}}